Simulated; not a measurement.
{"formula": "CaZr(PO4)2", "space_group": "C2/m", "property": "electric field gradients and quadrupole couplings", "method": {"name": "r²SCAN", "program": "dft", "known_error": "In our tests on 74 crystals, 83 quadrupole couplings of various elements lay typically 10% from the measured ones, and within 25% four times in five, though small ones can be far off."}, "notes": ["The gradients are for atoms at rest. Vzz is the tensor's principal value of largest size. A coupling is the size of eQVzz/h, for the isotope's tabulated quadrupole moment Q (Stone, IAEA, INDC(NDS)-0833, 2021). A site's number counts its element's sites in the structure's order.", "The remaining notes are on the crystal's structure and ground state.", "The gap in r²SCAN is typically 20 to 30% too narrow, by our tests."], "caution": "The crystal's structure or ground state is in some doubt; see the notes after the results.", "structure": {"cell": {"a": 8.202, "b": 5.353, "c": 7.196, "beta": 90.29}, "sites": [["Ca", "2a", 0, 0, 0], ["Zr", "2c", 0, 0, 0.5], ["P", "4i", 0.3578, 0, 0.7379], ["O", "4i", 0.2404, 0, 0.5706], ["O", "4i", 0.2755, 0, 0.923], ["O", "8j", 0.033, 0.2628, 0.2831]], "relaxed_in": "r²SCAN", "starting_structure": "a calculated one from the Open Quantum Materials Database"}, "values": {"sites": {"Ca": {"Vzz_1e21_V_per_m2": -4.13, "asymmetry": 0.74, "isotope": "43Ca", "quadrupole_coupling_size_MHz": 4.07, "highest_NQR_line_MHz": 0.821}, "Zr": {"Vzz_1e21_V_per_m2": -9.39, "asymmetry": 0.4, "isotope": "91Zr", "quadrupole_coupling_size_MHz": 39.9, "highest_NQR_line_MHz": 11.6}, "P": {"Vzz_1e21_V_per_m2": -3.37, "asymmetry": 0.06}, "O1": {"Vzz_1e21_V_per_m2": 8.78, "asymmetry": 0.14, "Vzz_axis": "towards a neighbouring P", "isotope": "17O", "quadrupole_coupling_size_MHz": 5.44, "highest_NQR_line_MHz": 1.62}, "O2": {"Vzz_1e21_V_per_m2": 7.84, "asymmetry": 0.31, "Vzz_axis": "towards a neighbouring P", "isotope": "17O", "quadrupole_coupling_size_MHz": 4.85, "highest_NQR_line_MHz": 1.43}, "O3": {"Vzz_1e21_V_per_m2": 8.77, "asymmetry": 0.24, "Vzz_axis": "towards a neighbouring P", "isotope": "17O", "quadrupole_coupling_size_MHz": 5.43, "highest_NQR_line_MHz": 1.61}}}, "ground_state": {"method": "r²SCAN", "program": "dft", "energy_above_hull_meV_per_atom": 42, "magnetic_order": "none"}, "notes_on_the_results": {"notes": ["By Löwdin's projections, O1's p orbital along the axis of Vzz holds 1.55 electrons, and the two across it 1.76 each on average; O2's p orbital along the axis of Vzz holds 1.57 electrons, and the two across it 1.76 each on average; O3's p orbital along the axis of Vzz holds 1.55 electrons, and the two across it 1.77 each on average. These counts move charge from anions to cations, so they compare only between sites with like neighbours, and to about 0.03 electron. In our tests such counts followed large changes of a gradient, but not always those of about 10%.", "The remaining notes are on the crystal's structure and ground state.", "The crystal lies 42 meV per atom above another structure of this formula, one from the Materials Project in space group Pnma."]}, "run_times": {"this_property": ["r²SCAN single point with electric field gradients (12 atoms, 240 k-points): 12 s on 4 vCPUs (AMD EPYC).", "r²SCAN single point (12 atoms, 240 k-points): 17 s on 4 vCPUs (AMD EPYC).", "Together these used 1.9 vCPU-minutes."]}}